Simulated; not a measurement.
{"formula": "K3PdRh3O8", "space_group": "R-3m", "property": "band gap", "method": {"name": "HSE06, without phonons or spin–orbit coupling, but for the values that name the coupling", "program": "dft", "known_error": "In our tests on 13 compounds of Ru, Rh or Os without moments, to which it gave under 2.3 eV, HSE06's gap was always wider than the measured one, by 0.35 eV on average."}, "notes": ["HSE06's band edges were sought on its k-mesh, at points where the ground state's bands lie at or near their edges, and where its own levels pointed to a narrower gap. So a place that symmetry doesn't fix is usually taken from those bands, and is only rough.", "Coordinates of k are in the reciprocal axes of the conventional cell."], "values": {"band_gap_eV": 1.97, "gap_type": "indirect", "valence_top_at": "near k = (0, 0.22, 1.44)", "conduction_bottom_at": "zone-boundary point k = (0, 0.5, 1)", "least_direct_gap_eV": 2.02, "least_direct_gap_at": "zone-boundary point k = (0, 0.5, 1)", "band_gap_with_spin_orbit_eV": 1.96}, "structure": {"cell": {"a": 6.255, "c": 17.679}, "sites": [["K", "9d", 0.5, 0, 0.5], ["Pd", "3a", 0, 0, 0], ["Rh", "9e", 0.5, 0, 0], ["O", "6c", 0, 0, 0.2765], ["O", "18h", 0.1674, 0.8326, 0.6109]], "relaxed_in": "r²SCAN", "starting_structure": "a calculated one from the Alexandria database"}, "ground_state": {"method": "r²SCAN", "program": "dft", "energy_above_hull_meV_per_atom": 10, "band_gap_eV": 0.8, "magnetic_order": "none"}, "notes_on_the_results": {"notes": ["The gap with spin–orbit coupling is HSE06's, less the 0.01 eV that the coupling takes from the gap in r²SCAN on this structure."]}, "run_times": {"this_property": ["HSE06 single point with band energies (15 atoms, 108 k-points, bands at 3 k-points): 73 s on 16 vCPUs (Intel Xeon).", "r²SCAN+SOC single point with band energies (15 atoms, 108 k-points, with a search for the band edges over many further k-points): 13 s on 16 vCPUs (Intel Xeon).", "Together these used 23 vCPU-minutes.", "Of these, the runs added for a study of the band edges with spin–orbit coupling (methods run: r²SCAN+SOC) used 3.5 vCPU-minutes.", "A calculation may also rest on runs that weren't added for it."]}}